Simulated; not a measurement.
{"formula": "BaEuAg2Se2F2", "space_group": "P4mm", "property": "magnetic ground state among collinear orders", "method": {"name": "r²SCAN", "program": "dft", "known_error": "On compounds whose moments are Eu's in our tests, it told rightly whether a magnet has a net moment or is an antiferromagnet in 40 of 65, gave a net moment to 25 of the 51 antiferromagnets, and gave moments to all 6 that have no magnetic order. Its competing phases and elements may have used any of our builds. Put on one zero, their energies agreed within 0.13 meV per atom in nine of ten, but about one magnetic run in fifty ended in another state."}, "notes": ["The moments are spins alone, and a site's is that within a sphere whose radius is about 0.4 of its atom's shortest bond.", "The polarisation is averaged over about 0.1 eV.", "r²SCAN can make the volume of a compound of divalent Eu 5% too small.", "r²SCAN can choose the wrong magnetic order in a metal."], "caution": "Some of these results are doubtful; see the notes after them.", "values": {"magnetic_order": "ferromagnetic", "kind_of_order_is_decided_in_this_method": false, "net_moment_μB_per_formula_unit": 7.0, "magnetisation_T": 0.48, "site_moments_μB": {"Eu": 6.74}, "list_of_orders": [{"order": "parallel spins", "energy_meV_per_magnetic_atom": 0}, {"order": "spins opposed in none of the Eu–Eu pairs at 4.23 Å, none at 5.99 Å and all at 9.42 Å", "energy_meV_per_magnetic_atom": 0.2}, {"order": "spins opposed in all of the Eu–Eu pairs at 4.23 Å, none at 5.99 Å and none at 9.42 Å", "energy_meV_per_magnetic_atom": 1.0}, {"order": "spins opposed in all of the Eu–Eu pairs at 4.23 Å, none at 5.99 Å and all at 9.42 Å", "energy_meV_per_magnetic_atom": 1.1}]}, "structure": {"cell": {"a": 4.233, "c": 9.423}, "sites": [["Ag", "2c", 0.5, 0, 0], ["Ba", "1a", 0, 0, 0.3541], ["Eu", "1b", 0.5, 0.5, 0.6656], ["Se", "1a", 0, 0, 0.8103], ["Se", "1b", 0.5, 0.5, 0.1925], ["F", "2c", 0.5, 0, 0.5225]], "relaxed_in": "r²SCAN", "starting_structure": "a calculated one from the Open Quantum Materials Database"}, "ground_state": {"method": "r²SCAN", "program": "dft", "energy_above_hull_meV_per_atom": 20}, "notes_on_the_results": {"notes": ["By their coarse meshes of k-points, the list's energies can be several meV off.", "The magnetic order is undecided, since the lowest states are too close to rank with confidence. One of them has opposed spins and no net moment, and the values are for another.", "This is the lowest state found from ten collinear starts. The list's distances and energies, per Eu, are from rougher runs with fewer k-points, on the structure relaxed from parallel spins. With the full k-points, and relaxed only where that promised a gain, the best other state lies 0.5 meV per Eu higher. The list leaves out further states, from +1.7 up.", "It isn't a half-metal: the minority spin has a gap of 1.70 eV, but the Fermi level lies 0.21 eV above it. r²SCAN puts europium's filled 4f states too high, which often closes a gap, and then makes its magnetic order and spin polarisation unreliable. In that functional the crystal's electrons nearly fill whole bands, so the real one may well be a semiconductor."]}}